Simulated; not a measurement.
{"formula": "MgZnO2", "space_group": "Pmc2_1", "property": "band gap's change with temperature", "method": {"name": "the non-adiabatic theory of Allen, Heine and Cardona, with r²SCAN's electrons and harmonic phonons from displaced atoms in a supercell, and a learned potential's thermal expansion", "program": "VASP 6.6.1, with our DFT code for the Born charges, the electronic permittivity and the expansion's effect on the gap; UPET 0.3.1 for the learned potentials; phonopy 4.13.0 to test the phonons; and our own scripts for the force constants, the longest polar waves, Fröhlich's estimate and the expansion", "known_error": "In our tests on tetrahedral group IV, III–V and II–VI semiconductors, 12 slopes near 300 K were typically 12% off measurement, mostly too gentle, and 15 zero-point shifts 40% off (most against the values in Miglio et al., arXiv:2011.12765), mostly too large in size, but other crystals may err far more: in LiH the method missed nearly all of the gap's measured fall from 0 to 300 K."}, "notes": ["Each shift, and each change of the cell, is from the static crystal, whose atoms are at rest. A band edge's shift is positive upward in energy. The edges' wave vectors are the ground state's, and a real or warm crystal may order its valleys otherwise. Excitons, spin–orbit coupling and the phonons' anharmonicity are left out.", "The thermal expansion is by the quasi-harmonic approximation to first order, in the learned potential PET-OMAD, on a structure that the potential relaxed and DFT didn't. Its strains are put on the cell that is given, and DFT gives their effect on the gap.", "Such potentials' expansions are typically 10 to 20% off measurement, and sometimes far more, and they often err on which axis expands more.", "The phonons were calculated in one supercell, of 96 atoms and with one wave vector for its electrons, and interpolated to a mesh of 26×16×16, with a correction for longer polar waves.", "A broadening of the levels by 20 meV leaves the polar phonons' part of the slope unsure by about 20%, and usually too steep.", "The interpolation has the atoms' dipoles but not their quadrupoles, which overstates the piezoelectric coupling to sound, and can steepen the gap's fall by a few hundredths of a meV/K.", "Fröhlich's binding, αħω, is what the field of the polar phonons alone would give a carrier at its band edge, and is only for comparison. Its mass is the square of the mean of √m over directions and over the edge's bands, a polar phonon's energy from the edge.", "The gap at 300 K is the ground state's gap plus the shift, so it has that gap's error.", "The remaining notes are on the crystal's structure and ground state.", "The gap in r²SCAN is typically 20 to 30% too narrow, by our tests."], "structure": {"cell": {"a": 3.265, "b": 5.614, "c": 5.153}, "sites": [["Mg", "2a", 0, 0.1706, 0], ["Zn", "2b", 0.5, 0.3329, 0.5002], ["O", "2a", 0, 0.1638, 0.6163], ["O", "2b", 0.5, 0.3324, 0.1146]], "relaxed_in": "r²SCAN", "starting_structure": "an ordered model of a disordered alloy, made by putting other elements into a structure from the Materials Project or the Crystallography Open Database and relaxing it with the learned potential PET-OMat"}, "values": {"slope_at_300_K_meV_per_K": -0.54, "zero_point_shift_meV": -399, "shift_at_300_K_meV": -487, "change_from_0_to_300_K_meV": -88, "band_gap_at_300_K_in_r²SCAN_eV": 2.17, "by_vibrations_at_a_fixed_lattice": {"slope_at_300_K_meV_per_K": -0.48, "zero_point_shift_meV": -371, "shift_at_300_K_meV": -453}, "by_thermal_expansion": {"slope_at_300_K_meV_per_K": -0.05, "zero_point_shift_meV": -28, "shift_at_300_K_meV": -34}, "valence_edge_at_a_fixed_lattice": {"at": "Γ", "slope_at_300_K_meV_per_K": 0.27, "zero_point_shift_meV": 248, "shift_at_300_K_meV": 295}, "conduction_edge_at_a_fixed_lattice": {"at": "Γ", "slope_at_300_K_meV_per_K": -0.21, "zero_point_shift_meV": -122, "shift_at_300_K_meV": -158}, "frohlich_coupling": {"hole": 4.0, "electron": 1.1}, "frohlich_binding_meV": {"hole": 308, "electron": 86}, "frohlich_mass_m_e": {"hole": 3.9, "electron": 0.31}, "mean_electronic_permittivity": 3.4, "mean_static_permittivity": 6.9, "mean_polar_phonon_meV": 77, "mean_phonon_meV": 45, "rms_displacement_along_one_axis_pm": {"O": {"0 K": 5.4, "300 K": 7.9}, "Mg": {"0 K": 5.0, "300 K": 7.8}, "Zn": {"0 K": 4.2, "300 K": 8.1}}, "volume_change_in_a_learned_potential_percent": {"0 K": 0.95, "300 K": 1.23}, "axes_change_at_300_K_in_a_learned_potential_percent": {"a": 0.52, "b": 0.73, "c": -0.01}}, "measured": ["Measured on Mg0.5Zn0.5O (alloy): band gap 4.5 eV (film).", "Measured on Mg0.5Zn0.5O (alloy): band gap 4.5 eV (film, metastable solid solution).", "Measured on MgZnO2 (alloy, P63mc): band gap 4.5 eV (film)."], "ground_state": {"method": "r²SCAN", "program": "our DFT code", "energy_above_hull_meV_per_atom": 51, "band_gap_eV": 2.66, "magnetic_order": "none"}, "notes_on_the_results": {"notes": ["A second learned potential, PET-MAD, gives its own expansion, likewise of a structure that it relaxed, which moves the gap by −25 meV at 0 K and −27 meV at 300 K, with a slope of −0.034 meV/K.", "Halving that mesh moves the shifts at 0 and 300 K by 16 and 7 meV, and the slope by 0.03 meV/K.", "In VASP's runs for the vibrations, the gap between the wave vectors of the ground state's edges is 2.66 eV before any shift."]}, "run_times": {"this_property": ["Our DFT code, r²SCAN single point, 8 runs (8 atoms): from 9 s (160 k-points) to 12 s (400 k-points) on 4 vCPUs (AMD EPYC), summing to 87 s.", "Our DFT code, r²SCAN DFPT permittivity and Born charges with their ground state (8 atoms, 160 k-points, further k-points of its own for the field's response): 12 s on 16 vCPUs (AMD EPYC).", "The learned potential PET-OMAD, relaxation, and quasi-harmonic phonons in supercells (8-atom unit cell): 83 s on 4 vCPUs (AMD EPYC).", "Our DFT code, r²SCAN single point with band energies, 7 runs (8 atoms, 90 k-points): from 7 s (bands at 68 k-points) to 10 s (bands at 69 k-points) on 4 vCPUs (AMD EPYC), summing to 60 s.", "The learned potential PET-MAD, relaxation, and quasi-harmonic phonons in supercells (8-atom unit cell): 2.0 min on 4 vCPUs (AMD EPYC)."]}}